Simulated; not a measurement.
{"title": "CF₃I breaking its C–I bond, on bare α-Al₂O₃(0001)", "sort": "an etchant's dissociation", "process": "chemical etching, by neutral molecules or atoms in a vacuum, with no ions, light or solvent", "equation": "the surface + CF₃I(g) → CF₃ (on 1 O) + I (on 1 Al), with the surface's O83–Al139 and O98–Al139 formed", "notation": "A star marks an atom that is bound to the rest of the solid, a dot a dangling bond, and (g) one molecule or atom in the gas.", "surface": "bare α-Al₂O₃(0001).", "molecules": ["CF₃I, trifluoroiodomethane"], "series": [{"series": "A molecule breaks one of its bonds on a bare surface (the surface: bare α-Al₂O₃(0001))", "what_changes": "the etchant", "here": "CF₃I"}, {"series": "A molecule breaks one of its bonds on a bare surface (the etchant: CF₃I)", "what_changes": "the surface and its site", "here": "bare α-Al₂O₃(0001)"}], "method": {"slab": "The slab was cut from the bulk crystal, with 4 Al–O₃–Al layers, of which the lowest is held. Its back is bare and relaxed. For this record DFT relaxed all but the 35 held atoms of the slab's 140 (Al₅₆O₈₄), in a periodic cell of 12.58 by 12.58 Å at 120° (1.37 nm²) that is 25 Å high. The cell's sides and the held atoms' places were set beforehand, with our DFT code, another plane-wave PAW code.", "dft": "Plane-wave PAW DFT in VASP 6.6.1, with a cutoff of 500 eV, the Γ point alone, Gaussian smearing of 0.01 eV and a dipole correction. Each gas is one molecule in a box, at the same cutoff. The PAW datasets are VASP's Al, C_GW_new, F_GW_new, I and O_GW_new, whose projectors are applied in real space on slabs. Structures were converged on r²SCAN+rVV10's own forces, to 0.03 eV/Å unless a doubt says otherwise, by our optimiser, in which a learned potential only chooses the next point. Each energy is then a single point from a fresh start, with its total moment held at a whole number. Where a closed shell on a slab had orbitals that polarise easily, or a narrow gap, a start with opposed moments was tried too, and a triplet if that won, if the gap was narrow or, in r²SCAN+rVV10, if one atom had filled and empty levels close together. A molecule with a small gap was tried at other total moments. Other methods began from r²SCAN+rVV10's moments, and on a slab kept an open shell's total. The lowest state is given, and that search can miss a lower one. The values in HSE06-D3(BJ), rev-vdW-DF2 and RPBE are such single points on r²SCAN+rVV10's structures, and not those methods' own minima or saddles. RPBE has no dispersion term, so can put a state that dispersion binds, as it does a large adsorbed molecule, far too high. Short launches in RPBE start each run, seed its spins, and print the charges of r²SCAN+rVV10's orbitals, which they then hold still. Their energies and forces, of which VASP can warn, aren't used. HSE06's exact exchange is on VASP's coarser grid (PRECFOCK = Fast), which by an estimate puts about 1% of such cases off by 0.02 to 0.05 eV, or over 10% of a small value.", "search": "Paths were searched with the potential PET-MAD (PET-MAD-S 1.6, learned from r²SCAN without spin), with D3(BJ) added. From 2 choices of reacting atoms it relaxed 97 poses with the bonds half made, tried to climb from 4 of them to saddles, and drove the bonds from 10 other starts, and found 7 paths, repeats included. 2 of the lowest paths were then tried in DFT. The record gives one that runs downhill from the gas if there is one, and otherwise the lowest, preferring those without side reactions. Each saddle has a negative curvature in DFT, and was followed down on both sides. A lower path, or another reaction altogether, may exist. Any barrier between the gas and the path's start wasn't searched for in DFT. Beside those counts, a second search from 23 new starts, with another learned potential, offered DFT no further path. The lowest product was sought from poses of the whole gas, and then by 200 relaxations in another learned potential, with the fragments set down at random sites or as in like cases' products. DFT relaxed 5 of the forms that those searches gave. The times that are listed leave out those searches' runs on the potentials.", "zero_point_terms": "They are harmonic, from the vibrations of 13 atoms at and around the reacting bonds, with all the others held. DFT's are from central differences of 0.03 Å, which soften the turning of an X–H, so that a free H₂'s or HF's reads up to about 200i cm⁻¹. "}, "known_errors": ["This sort of step hasn't been checked against measurements. Where 17 saddles from the same search were set against experiments, mostly for small molecules on silicon and metals, r²SCAN+rVV10's energy from the gas was off by 0.38 eV on average (70% of their mean size), and too low in 16. These checks, and any counts of repeated searches, are from calculations in our DFT code, another code. The quickest 26 of 28 steps that were searched afresh in both codes had the same sort of outcome, though in one a search found only a part of the path. Their r²SCAN+rVV10 barriers and other energies differed by a mean 0.018 eV (under 2%), and by at most 0.05 eV but for two reaction energies (0.13 and 0.28 eV), whose searches probably found different products. The other 2 weren't compared.", "In a random 44 steps with a whole barrier, a harder search from another seed moved that by a mean 0.04 eV (3%), and lowered no highest saddle by over 0.05 eV, but in two it found only a barrier 0.3 or 0.5 eV (5 or 48%) higher. Of eight with a partial or stray path, it lowered one by 1.05 eV (75% of those barriers' mean). Of 11 with no barrier, it gave a saddle in one. ", "Energies are electronic ones, extrapolated to no smearing, with no zero-point, thermal or entropy terms and no spin–orbit coupling. They hold for this slab and coverage, and the slab's size wasn't varied for this case.", "The usual search tries only some starts, at nearby pairs of sites, so for a dissociation it can miss a much easier route, such as an attack from another side or by a farther atom."], "doubts": ["Some of these results are doubtful; see the notes after them."], "reacting_bonds": {"mechanism_searched": "One C–I bond parts. The halves were drawn towards open atoms of the surface, but are free to end anywhere, or to part further.", "site_and_mechanism": "with I drawn to Al and C to O", "bonds_to_break": ["I145–C141"], "pairs_that_the_search_drew_together": ["Al134–I145", "O118–C141"]}, "outcome": "One saddle was found on the path. The lowest product found with no other bond of the gas parted is CF₃ (on 1 Al and 1 O) + I (on 1 Al).", "values": [{"quantity": "barrier", "definition": "The energy of the saddle less that of intermediate 1.", "eV": {"r²SCAN+rVV10": 1.96, "HSE06-D3(BJ)": 2.09, "rev-vdW-DF2": 2.01, "RPBE": 2.1}, "agreement": "The slab's 3 methods with dispersion span 0.13 eV, or 7% of r²SCAN+rVV10's value.", "zero_point_term_to_add_eV": {"r²SCAN+rVV10": 0.0}}, {"quantity": "saddle's energy from the gas", "definition": "The energy of the saddle less that of the reactants apart. It's negative where the saddle lies below the gas's level.", "eV": {"r²SCAN+rVV10": 1.3, "HSE06-D3(BJ)": 1.36, "rev-vdW-DF2": 1.44, "RPBE": 2.06}, "agreement": "The slab's 3 methods with dispersion agree on the sign, and span 0.14 eV, or 11% of r²SCAN+rVV10's value. RPBE, without dispersion, has the same sign as r²SCAN+rVV10.", "zero_point_term_to_add_eV": {"r²SCAN+rVV10": 0.01}}, {"quantity": "reverse barrier", "definition": "The energy of the saddle less that of the path's end.", "eV": {"r²SCAN+rVV10": 2.97, "HSE06-D3(BJ)": 3.1, "rev-vdW-DF2": 2.76, "RPBE": 2.5}, "agreement": "The slab's 3 methods with dispersion span 0.34 eV, or 11% of r²SCAN+rVV10's value.", "zero_point_term_to_add_eV": {"r²SCAN+rVV10": -0.04}}, {"quantity": "adsorption energy", "definition": "The energy of intermediate 1 less that of the reactants apart. It's negative where the gas binds, before it reacts. Only places near the reacting sites were searched.", "eV": {"r²SCAN+rVV10": -0.66, "HSE06-D3(BJ)": -0.73, "rev-vdW-DF2": -0.58, "RPBE": -0.03}, "agreement": "The slab's 3 methods with dispersion agree on the sign, and span 0.15 eV, or 23% of r²SCAN+rVV10's value.", "zero_point_term_to_add_eV": {"r²SCAN+rVV10": 0.01}}, {"quantity": "reaction energy", "definition": "The energy of the path's end less that of the reactants apart. It's negative where the step releases energy. The product is the minimum in which this path ends, and may not be the lowest.", "eV": {"r²SCAN+rVV10": -1.67, "HSE06-D3(BJ)": -1.74, "rev-vdW-DF2": -1.33, "RPBE": -0.44}, "agreement": "The slab's 3 methods with dispersion agree on the sign, and span 0.41 eV, or 25% of r²SCAN+rVV10's value. RPBE, without dispersion, has the same sign as r²SCAN+rVV10.", "zero_point_term_to_add_eV": {"r²SCAN+rVV10": 0.05}}, {"quantity": "reaction energy to the lowest product found", "definition": "The energy of the same bond's splitting, to the lowest product of a separate search over sites and conformers, which a learned potential proposed and DFT relaxed. No path to that product was calculated. This case's series take this value. In it C141 is bonded to F144, F143, O114 and F142; I145 is bonded to Al134. The lowest product also has O79–Al135, O86–Al135 and O94–Al135 formed, which its energy includes.", "eV": {"r²SCAN+rVV10": -1.89, "HSE06-D3(BJ)": -1.95, "rev-vdW-DF2": -1.56, "RPBE": -0.72}, "agreement": "The slab's 3 methods with dispersion agree on the sign, and span 0.39 eV, or 21% of r²SCAN+rVV10's value. RPBE, without dispersion, has the same sign as r²SCAN+rVV10."}], "rate_constants": {"about": "log₁₀ of rates in s⁻¹ over one saddle at one site, by harmonic transition-state theory. Each takes its method's energies, and r²SCAN+rVV10's quantum vibrations of the atoms that the zero-point terms cover, with those under 50 cm⁻¹ raised to that. The spread is that of the methods with dispersion. It isn't the whole error, since tunnelling, other paths, anharmonic motion and the other atoms' entropy are left out. None is given where a barrier is too low for the theory, or from a molecule that the method binds by under 3kT. They haven't been checked against measurements, and aren't rates of growth or etching.", "tables": [{"of": "From the gas over the saddle. It's for a free site and an ideal gas at 1 Torr, and holds while adsorbed molecules mostly desorb again. None is given where they would mostly fill the site.", "rates": [{"celsius": 25, "log10_per_second": {"r²SCAN+rVV10": -21.9, "HSE06-D3(BJ)": -23.0, "rev-vdW-DF2": -24.2, "RPBE": -34.8}, "spread_in_decades": 2.3}, {"celsius": 250, "log10_per_second": {"r²SCAN+rVV10": -11.8, "HSE06-D3(BJ)": -12.5, "rev-vdW-DF2": -13.2, "RPBE": -19.2}, "spread_in_decades": 1.4}, {"celsius": 600, "log10_per_second": {"r²SCAN+rVV10": -6.3, "HSE06-D3(BJ)": -6.7, "rev-vdW-DF2": -7.1, "RPBE": -10.7}, "spread_in_decades": 0.8}]}, {"of": "From intermediate 1 over the saddle. The molecule can desorb instead, so this doesn't rank gases by how readily they react.", "rates": [{"celsius": 25, "log10_per_second": {"r²SCAN+rVV10": -20.6, "HSE06-D3(BJ)": -22.9, "rev-vdW-DF2": -21.6, "RPBE": null}, "spread_in_decades": 2.3}, {"celsius": 250, "log10_per_second": {"r²SCAN+rVV10": -6.3, "HSE06-D3(BJ)": -7.6, "rev-vdW-DF2": -6.8, "RPBE": null}, "spread_in_decades": 1.3}, {"celsius": 600, "log10_per_second": {"r²SCAN+rVV10": 1.3, "HSE06-D3(BJ)": 0.5, "rev-vdW-DF2": 1.0, "RPBE": null}, "spread_in_decades": 0.8}]}, {"of": "Backwards from the path's end over the saddle.", "rates": [{"celsius": 25, "log10_per_second": {"r²SCAN+rVV10": -36.2, "HSE06-D3(BJ)": -38.4, "rev-vdW-DF2": -32.7, "RPBE": -28.3}, "spread_in_decades": 5.7}, {"celsius": 250, "log10_per_second": {"r²SCAN+rVV10": -14.6, "HSE06-D3(BJ)": -15.8, "rev-vdW-DF2": -12.6, "RPBE": -10.1}, "spread_in_decades": 3.2}, {"celsius": 600, "log10_per_second": {"r²SCAN+rVV10": -3.1, "HSE06-D3(BJ)": -3.8, "rev-vdW-DF2": -1.9, "RPBE": -0.4}, "spread_in_decades": 1.9}]}]}, "notes": ["Where two minima follow each other on the path, the saddle between them wasn't located. They can differ in conformation or in bonding.", "The first search's path had its top at +1.30 eV from the reactants apart in r²SCAN+rVV10, and a saddle at which none of the step's bonds was clearly changing. So the search was repeated from another seed. That gave a path whose saddles and end reach +1.30 eV, and whose end, which may be no minimum or may have reacted further, lies at -1.67 eV. It was less sound or not clearly better, so this record gives the first. The first's end lies at -1.67 eV."], "states": {"about": "All of these are r²SCAN+rVV10's, unless a key names another method. An atom's number is its place in the cell, and a bonded neighbour is any atom within about 1.3 times the sum of the covalent radii, which at a saddle can be a mere contact. Energies count from the surface before the step, with any arriving gas far away. An imaginary wavenumber is from DFT's curvature along a direction that the optimiser's model gave, so its size is roughly a lower limit. Stiff vibrations are the harmonic ones above 1300 cm⁻¹, of the atoms around the reacting bonds alone. A slab's gap and edges are those of the whole thin slab at its k-points, surface states and underside included, so they aren't the material's own. Where a molecule has no bound empty level, its LUMO is a state of its box. The dipole is the whole cell's, and is positive where its positive end is on top. Bader's charges are from VASP's smooth valence density, in basins that critic2 found, and in tests lay up to 0.23 e from those of our DFT code (about 6% of Si's, and 10% of H's). ", "in_order": [{"state": "the surface before the step", "is": "a minimum", "bonded_neighbours_Å": {"O118": "Al139 1.69, Al107 1.80, Al104 1.89", "Al134": "O121 1.69, O113 1.69, O132 1.69, Al71 3.17"}, "bader_charges_e": {"O118": -1.65, "Al134": 2.45}, "gap_eV": {"r²SCAN+rVV10": 5.36, "HSE06-D3(BJ)": 6.16}, "band_edges_from_the_vacuum_eV": {"r²SCAN+rVV10": {"highest_filled": -6.7, "lowest_empty": -1.34}, "HSE06-D3(BJ)": {"highest_filled": -7.44, "lowest_empty": -1.28}}, "dipole_e_Å": -0.02}, {"state": "the arriving gas", "is": "a molecule of CIF₃", "lengths_Å": {"I145–C141": 2.16}, "bonded_neighbours_Å": {"C141": "F143 1.33, F144 1.33, F142 1.33, I145 2.16", "I145": "C141 2.16"}, "bader_charges_e": {"C141": 1.85, "I145": 0.13}, "homo_lumo_gap_eV": {"r²SCAN+rVV10": 4.69, "HSE06-D3(BJ)": 5.58}}, {"state": "the path's start", "is": "a minimum", "energy_eV": -0.62, "lengths_Å": {"I145–C141": 2.12, "Al134–I145": 3.81, "O118–C141": 3.28}, "other_bonds_since_the_reactants": "Al139–F144 formed"}, {"state": "intermediate 1", "is": "a minimum", "energy_eV": -0.66, "lengths_Å": {"I145–C141": 2.19, "Al134–I145": 2.8, "O118–C141": 3.58}, "bonded_neighbours_Å": {"O118": "Al139 1.69, Al107 1.80, Al104 1.89", "Al134": "O121 1.70, O113 1.70, O132 1.70, I145 2.80", "C141": "F142 1.32, F144 1.32, F143 1.33, I145 2.19", "I145": "C141 2.19, Al134 2.80"}, "bader_charges_e": {"O118": -1.64, "Al134": 2.44, "C141": 1.91, "I145": 0.07, "sum over the atoms from the gas": 0.02}, "gap_eV": {"r²SCAN+rVV10": 3.04, "HSE06-D3(BJ)": 4.16}, "dipole_e_Å": 0.32}, {"state": "the saddle", "is": "a saddle", "energy_eV": 1.3, "lengths_Å": {"I145–C141": 3.76, "Al134–I145": 2.57, "O118–C141": 2.65}, "stiff_vibrations_per_cm": [1510, 1610], "bonded_neighbours_Å": {"O118": "Al139 1.77, Al107 1.81, Al104 1.89", "Al134": "O113 1.73, O121 1.74, O132 1.74, I145 2.57", "C141": "F142 1.25, F144 1.25, F143 1.26", "I145": "Al134 2.57"}, "bader_charges_e": {"O118": -1.59, "Al134": 2.44, "C141": 2.57, "I145": -0.73, "sum over the atoms from the gas": -0.01}, "gap_eV": {"r²SCAN+rVV10": 0.47, "HSE06-D3(BJ)": 1.07}, "dipole_e_Å": 0.05, "other_bonds_since_the_reactants": "O83–Al139, O90–Al139 and O98–Al139 formed"}, {"state": "the path's end", "is": "a minimum", "energy_eV": -1.67, "lengths_Å": {"I145–C141": 4.03, "Al134–I145": 2.53, "O118–C141": 1.39}, "bonded_neighbours_Å": {"O118": "C141 1.39, Al139 1.86, Al107 1.97, Al104 2.26", "Al134": "O113 1.73, O121 1.77, O132 1.77, I145 2.53", "C141": "F143 1.32, F144 1.33, F142 1.33, O118 1.39", "I145": "Al134 2.53"}, "bader_charges_e": {"O118": -1.43, "Al134": 2.43, "C141": 2.52, "I145": -0.78, "sum over the atoms from the gas": -0.26}, "gap_eV": {"r²SCAN+rVV10": 3.59, "HSE06-D3(BJ)": 4.09}, "dipole_e_Å": -0.93, "other_bonds_since_the_reactants": "O83–Al139, O90–Al139 and O98–Al139 formed"}]}, "structures": {"about": "Positions in Å of the reacting groups and the atoms that hold them, with the vacuum along +z. The minima and saddles are r²SCAN+rVV10's. The slab is periodic in its plane, so two bonded atoms may be printed a cell apart.", "the path's start": "Al71 0.90 2.59 9.58; Al104 -1.81 2.08 11.47; Al107 -0.91 4.66 11.74; O113 2.48 2.00 12.62; O118 -2.03 3.56 12.61; O121 0.62 4.25 12.61; O132 -0.41 1.53 12.62; Al134 0.90 2.59 12.72; Al139 -3.59 4.15 12.95; C141 -2.71 3.38 15.81; F142 -2.84 2.15 15.36; F143 -3.30 3.49 16.98; F144 -3.50 4.20 14.95; I145 -0.71 4.07 15.83", "the saddle": "Al71 0.91 2.59 9.62; Al104 -1.74 2.08 11.52; Al107 -0.85 4.64 11.80; O113 2.44 2.01 12.57; O118 -2.05 3.58 12.64; O121 0.65 4.20 12.60; O132 -0.35 1.57 12.60; Al134 0.93 2.59 13.19; Al139 -3.60 4.16 12.03; C141 -2.58 3.75 15.22; F142 -3.43 2.94 14.80; F143 -2.08 3.51 16.35; F144 -2.57 4.94 14.84; I145 0.95 2.59 15.76", "the path's end": "Al71 0.91 2.59 9.63; Al104 -1.73 1.99 11.42; Al107 -0.82 4.70 11.78; O113 2.43 2.02 12.52; O118 -2.12 3.69 12.86; O121 0.64 4.19 12.61; O132 -0.37 1.61 12.56; Al134 0.96 2.57 13.25; Al139 -3.69 4.22 12.03; C141 -2.15 3.67 14.25; F142 -3.35 4.08 14.69; F143 -1.95 2.45 14.73; F144 -1.23 4.48 14.76; I145 1.36 2.36 15.74"}, "notes_on_the_results": {"doubts": ["At the saddle none of the step's own bonds is clearly forming or breaking: each is either well beyond a bond's length or little changed by the unstable mode, in which F143 moves most. So it's either a very loose saddle or that of another motion on the way, such as a group's turning. Values that rest on it are this path's, and a better path may lie lower."]}, "run_times": ["search for the step's paths with the learned potential PET-MAD and D3(BJ), 2 runs (145 atoms): 3,211 to 5,891 s each on 16 vCPUs (AMD EPYC).", "starts for a second search with the learned potential PET-MAD and D3(BJ), 2 runs (145 atoms): 480 to 584 s each on 8 vCPUs (AMD EPYC).", "searches for saddles and their ends with a learned potential, and not DFT, 2 runs (145 atoms): 60 to 72 s each on one shared H100.", "r²SCAN+rVV10 relaxation in VASP, with the learned potential PET-MAD choosing the steps, 10 runs (140 to 145 atoms): 312 to 1,246 s each on 32 vCPUs (AMD EPYC, Intel Xeon).", "r²SCAN+rVV10 single point in VASP, after a rough start in RPBE, 18 runs (140 to 145 atoms): 266 to 3,334 s each on 32 vCPUs (AMD EPYC, Intel Xeon).", "r²SCAN+rVV10 relaxation of a molecule in VASP, with the learned potential PET-MAD choosing the steps (5 atoms): 181 s on 8 vCPUs (AMD EPYC).", "r²SCAN+rVV10 single point of a molecule in VASP, after a rough start in RPBE (5 atoms): 87 s on 8 vCPUs (Intel Xeon).", "r²SCAN+rVV10 search for saddles and their ends in VASP, with the learned potential PET-MAD choosing the steps, 2 runs (145 atoms): 26,028 to 27,014 s each on 32 vCPUs (AMD EPYC).", "rev-vdW-DF2 single point in VASP, after a rough start in RPBE, 8 runs (140 to 145 atoms): 242 to 3,660 s each on 16 vCPUs (AMD EPYC, Intel Xeon).", "RPBE single point in VASP, after a rough start in RPBE, 8 runs (140 to 145 atoms): 198 to 4,874 s each on 16 vCPUs (AMD EPYC, Intel Xeon).", "HSE06-D3(BJ) single point in VASP, after a rough start in RPBE, 8 runs (140 to 145 atoms): 527 to 7,298 s each on 32 vCPUs (AMD EPYC, Intel Xeon).", "rev-vdW-DF2 single point of a molecule in VASP, after a rough start in RPBE (5 atoms): 42 s on 8 vCPUs (AMD EPYC).", "RPBE single point of a molecule in VASP, after a rough start in RPBE (5 atoms): 22 s on 8 vCPUs (AMD EPYC).", "HSE06-D3(BJ) single point of a molecule in VASP, after a rough start in RPBE (5 atoms): 36 s on 8 vCPUs (AMD EPYC).", "r²SCAN+rVV10 force constants by finite differences in VASP, 7 runs (140 to 145 atoms): 5,703 to 10,361 s each on 32 vCPUs (AMD EPYC, Intel Xeon).", "r²SCAN+rVV10 force constants by finite differences in VASP (5 atoms): 777 s on 8 vCPUs (AMD EPYC)."]}